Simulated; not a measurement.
{"formula": "Na2NdHoO4", "space_group": "I-4m2", "property": "relaxed structure and formation energy", "method": {"name": "r²SCAN", "program": "our DFT code", "known_error": "On compounds of trivalent lanthanides with 4f in the core in our tests, it missed measured volumes by 1.5% and five formation enthalpies by 0.1 eV per atom on average. Its competing phases and elements may have used any of our builds. Put on one zero, their energies agreed within 0.13 meV per atom in nine of ten, but about one magnetic run in fifty ended in another state."}, "notes": ["A learned potential took the relaxation's first steps, and DFT finished it. No distortion of lower symmetry was looked for, except any that an order of spins or orbitals brings, so the crystal may be unstable against one.", "The hull is built from a list of measured and predicted phases of these elements, in the same method. Most of those were relaxed by a learned potential and then loosely by DFT, which in a few left the potential's cell as it was.", "A label such as Na1 counts that element's sites, in the structure's order.", "The formation energy is relative to bcc Na, double hcp Nd, hcp Ho (taken without spin, though weak 5d moments would lower that metal by about 20 meV per atom in r²SCAN with 4f frozen) and O₂ molecules.", "Our list of phases has no other structure of this formula, so none was compared.", "Nd and Ho are calculated as trivalent, with their 4f electrons held in the core, so those moments and levels are left out. Their PAW files are pslibrary's, regenerated with an added f projector that was set by agreement with VASP.", "Holding 4f in the core leaves false steps in formation energy from one lanthanide to the next. In our tests against measurement, and relative to La₂O₃, the sesquioxides in plain r²SCAN are bound too weakly by 0.4 eV for each Pr, 0.25 for Nd and 0.1 for Sm, and too strongly by up to 0.1 for Tb to Er and 0.2 for Tm. Gd's and Lu's, with 4f in the valence, are 0.15 and 0.2 too weak on that scale. The steps are smaller in alloys. The energy above the hull mostly cancels these steps. A frozen 4f shell overstates the lanthanides' contraction. In our r²SCAN tests against measured cells, insulators' volumes were typically 2% too large with Pr or Nd and 1 to 2% too small with Dy to Tm, against 0.5% too large with Y, La or Lu.", "The gap in r²SCAN is usually too narrow, but the 4f levels that are left out, above all Pr's and Tb's, can really lie inside a wide gap, and make the real one narrower still."], "structure": {"cell": {"a": 4.653, "c": 10.6}, "sites": [["Na", "2a", 0, 0, 0], ["Na", "2c", 0, 0.5, 0.25], ["Nd", "2b", 0, 0, 0.5], ["Ho", "2d", 0, 0.5, 0.75], ["O", "4e", 0, 0, 0.2711], ["O", "4f", 0, 0.5, 0.5379]], "relaxed_in": "r²SCAN", "before_relaxation": {"source": "a calculated one from the Open Quantum Materials Database", "space_group": "I-4m2", "cell": {"a": 4.647, "c": 10.477}, "sites": [["Na", "2a", 0, 0, 0], ["Na", "2c", 0, 0.5, 0.25], ["Nd", "2b", 0, 0, 0.5], ["Ho", "2d", 0, 0.5, 0.75], ["O", "4e", 0, 0, 0.2695], ["O", "4f", 0, 0.5, 0.5353]]}}, "values": {"formation_energy_eV_per_atom": -2.971, "energy_above_hull_meV_per_atom": 12, "band_gap_eV": 4.4, "gap_is_direct": false, "least_direct_gap_eV": 4.47, "density_g_per_cm3": 6.07, "volume_Å3_per_atom": 14.34, "magnetic_order_without_4f_moments": "none", "dimensions_of_bonding": 3, "is_polar": false, "nearest_neighbours_Å": {"Ho–O": 2.25, "Na–O": 2.34, "Nd–O": 2.36}, "neighbours": {"Na1": "6 O (4 at 2.36 and 2 at 2.87 Å) [NaO₆ octahedron, uneven bonds, angles 80 to 100°]", "Na2": "6 O (4 at 2.34 and 2 at 3.05 Å) [NaO₆ octahedron, uneven bonds, angles 85 to 95°]", "Nd": "6 O (4 at 2.36 and 2 at 2.43 Å) [NdO₆ octahedron, angles 80 to 100°]", "Ho": "6 O (2 at 2.25 and 4 at 2.34 Å) [HoO₆ octahedron, angles 85 to 95°]", "O1": "3 Na (2 at 2.34 and 1 at 2.87 Å), 2 Ho at 2.34 Å and 1 Nd at 2.43 Å", "O2": "1 Ho at 2.25 Å, 3 Na (2 at 2.36 and 1 at 3.05 Å) and 2 Nd at 2.36 Å"}, "shortest_distances_of_other_pairs_Å": {"Na–Nd": 3.29, "Na–Ho": 3.29, "Na–Na": 3.53, "Nd–Ho": 3.53}, "lowest_mixture_of_other_formulas": [{"formula": "NaHoO2", "space_group": "C2/c", "share_of_atoms": 0.5, "formation_energy_eV_per_atom": -3.102, "structure_is_from": "the Materials Project"}, {"formula": "NaNdO2", "space_group": "I4_1/amd", "share_of_atoms": 0.5, "formation_energy_eV_per_atom": -2.865, "structure_is_from": "the Materials Project"}], "energy_above_that_mixture_meV_per_atom": 12}, "notes_on_the_results": {"notes": ["Through its 6 O, Na1 shares edges with 4 Na, 4 Nd and 4 Ho, and corners with 4 Na (Na–O–Na 160°) and 2 Nd. Through its 6 O, Na2 shares edges with 4 Na, 4 Nd and 4 Ho, and corners with 4 Na (Na–O–Na 169°) and 2 Ho. Through its 6 O, Nd shares edges with 8 Na and 4 Ho, and corners with 2 Na and 4 Nd (Nd–O–Nd 160°). Through its 6 O, Ho shares edges with 8 Na and 4 Nd, and corners with 2 Na and 4 Ho (Ho–O–Ho 169°).", "No moments survive from a start with parallel spins.", "The band gap is indirect, from the zone-boundary point k = (0, 0, 1) to Γ. The least direct gap lies at Γ. Here k is in the reciprocal axes of the conventional cell."]}, "run_times": {"relaxation_and_ground_state": ["The learned potential PET-OMat, first guess at the structure, which DFT may not use (8 atoms): 9 s on 4 vCPUs (AMD EPYC).", "Our DFT code, r²SCAN single point, 2 runs (8 atoms): 7 s (400 k-points) and 10 s (75 k-points, spin-polarised) on 4 vCPUs.", "Our DFT code, r²SCAN relaxation (8 atoms, 75 k-points, 4 steps): 14 s on 4 vCPUs (Intel Xeon).", "Our DFT code, r²SCAN single point with band energies, 3 runs (8 atoms, 75 k-points): from 4 s (bands at 5 k-points) to 8 s (bands at 60 k-points) on 4 vCPUs, summing to 19 s.", "Together these used 3.9 vCPU-minutes."]}}